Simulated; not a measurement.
{"formula": "Sr2B2O5", "space_group": "P2_1/c", "property": "refractive index and optical absorption", "method": {"name": "r²SCAN by independent particles, moved to HSE06's gap, without excitons, local fields, phonons or spin–orbit coupling", "program": "dft", "known_error": "In our tests on 54 crystals with direct gaps over 1.2 eV, it missed the refractive index measured below the gap by 3% on average, while Abbe numbers were about a quarter too high, and absorption near the edge was often only half the measured."}, "notes": ["The onsets share the error of HSE06's gap. In our tests on 19 crystals other than halides to which it gave over 6 eV, HSE06 missed the measured gap, mostly an edge of absorption, by 0.65 eV on average, and was usually too narrow.", "The remaining notes are on the crystal's structure and ground state.", "The gap in r²SCAN is typically 20 to 30% too narrow, by our tests."], "caution": "The crystal's structure or ground state is in some doubt; see the notes after the results.", "values": {"refractive_index_at_long_wavelengths": 1.64, "electronic_permittivity": 2.68, "refractive_index_at_589_nm": 1.65, "refractive_index_at_589_nm_by_polarisation": {"at 34° from a": 1.6, "at 31° from c": 1.67, "along b": 1.68}, "birefringence_at_long_wavelengths": 0.07, "birefringence_at_589_nm": 0.073, "abbe_number": 65, "onset_of_direct_absorption_at_1_per_μm_eV": 6.8, "onset_above_band_gap_eV": 0.71, "onset_of_direct_absorption_at_10_per_μm_eV": 7.76, "direct_absorption_at_589_nm_per_μm": 0, "efficiency_of_an_ideal_solar_cell_0.5_μm_thick_by_direct_absorption_percent": 0.0}, "structure": {"cell": {"a": 7.766, "b": 5.337, "c": 11.877, "beta": 92.87}, "sites": [["Sr", "4e", 0.1188, 0.0458, 0.368], ["Sr", "4e", 0.3758, 0.5884, 0.1604], ["B", "4e", 0.1601, 0.045, 0.0837], ["B", "4e", 0.3401, 0.5694, 0.4047], ["O", "4e", 0.0988, 0.5963, 0.6682], ["O", "4e", 0.1461, 0.2029, 0.5718], ["O", "4e", 0.2521, 0.6044, 0.5056], ["O", "4e", 0.3569, 0.1543, 0.8535], ["O", "4e", 0.3933, 0.7134, 0.8577]], "relaxed_in": "r²SCAN", "starting_structure": "a measured one from the Crystallography Open Database"}, "ground_state": {"method": "r²SCAN", "program": "dft", "energy_above_hull_meV_per_atom": 3, "magnetic_order": "none"}, "notes_on_the_results": {"notes": ["Every transition is moved up by 1.14 eV, which makes the least direct gap 6.09 eV, as in HSE06. That is also its band gap.", "The transition across r²SCAN's least direct gap, at Γ, is forbidden or nearly so: its Kane energy 2|p|²/m is under 0.01 eV. The first transition at that point whose mean Kane energy is 1 eV or more lies 0.71 eV higher.", "Direct absorption that is under 1 per μm, but can still matter in a thick piece, begins at the least direct gap of 6.09 eV.", "Some polarisation reaches 1 per μm at 6.42 eV, and at 7.21 eV all of them do, a spread of 0.80 eV. The first polarisation lies along b and the last at 34° from a, 90° apart.", "Up to 13 eV, the mean ε₂, smoothed, has a peak of 3.0 at 10.7 eV.", "The remaining notes are on the crystal's structure and ground state.", "Learned potentials relaxed some other structures of this formula and put them higher, and DFT didn't calculate them, so one may still be lower."]}, "run_times": {"this_property": ["HSE06 single point (36 atoms, 12 k-points): 51 s on 16 vCPUs (AMD EPYC).", "r²SCAN single point with independent-particle optics, 2 runs (36 atoms, 36 k-points): 16 s (1 k-point for the optics, 107 empty bands) and 4.0 min (146 empty bands) on 16 vCPUs (AMD EPYC).", "Together these used 82 vCPU-minutes."]}}